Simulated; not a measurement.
{"formula": "Cr2Pd9Sb", "space_group": "P4/mmm", "property": "magnetocrystalline anisotropy and orbital moments", "method": {"name": "r²SCAN with spin–orbit coupling, in the projected form, by second variation, summed by tetrahedra", "program": "dft", "known_error": "On 20 ferromagnetic metals in our tests, given their measured structures and orders, it had the measured easy direction for 16 and the anisotropy constant within a factor of two for 10, but another order can reverse its sign. r²SCAN has no unique form for spins that can tilt. On 60 random magnets with small cells, in the DFT code but with smearing, older PAW data and coarser k-meshes, the spin–orbit part in its multicollinear form, which we trust less, differed from the projected form's by a median of 21%, and had the other sign for 6. In the projected form, second variation came within 10% of self-consistent runs for 56 of the 58 of those that had both."}, "notes": ["The anisotropy is for 0 K, and includes the dipolar energy. We haven't tested the orbital moments against measurements.", "The remaining notes are on the crystal's structure and ground state.", "r²SCAN puts the magnetic metals Cr, Fe and Co too low in energy beside many of their compounds, so one that has been made can seem unstable, most of all where that element is among its competing phases.", "r²SCAN can give a metal moments that are too large, or that the real one lacks, and can choose the wrong order."], "structure": {"cell": {"a": 3.957, "c": 11.693}, "sites": [["Cr", "2g", 0, 0, 0.3394], ["Pd", "1c", 0.5, 0.5, 0], ["Pd", "2e", 0, 0.5, 0.5], ["Pd", "2h", 0.5, 0.5, 0.3357], ["Pd", "4i", 0, 0.5, 0.1719], ["Sb", "1a", 0, 0, 0]], "relaxed_in": "r²SCAN", "starting_structure": "a calculated one from the Alexandria database"}, "values": {"anisotropy_constant_MJ_per_m3": -0.53, "anisotropy_energy_meV_per_magnetic_atom": -0.3, "easy_plane_at_right_angles_to": "c", "direction_is_clear_of_the_k_point_error": true, "orbital_moments_μB": {"spins along c": {"Cr": 0.021}, "spins along a": {"Cr": 0.021}}}, "ground_state": {"method": "r²SCAN", "program": "dft", "energy_above_hull_meV_per_atom": 19, "magnetic_order": "antiferromagnetic"}, "notes_on_the_results": {"notes": ["In the calculated order, spins are opposed in all of the Cr–Cr pairs at 3.76 Å and in all at 3.96 Å. The real crystal's pattern can be another.", "Spin–orbit coupling is added to the collinear state by second variation. In r²SCAN the spin moments within atomic spheres are Cr ±3.43 μB.", "The spins lie in the plane at right angles to c. Along c they cost 0.303 meV per magnetic atom more, so K = −0.53 MJ/m³, to within about 0.21 from the k-points and how they are summed.", "In meV per magnetic atom, the energy along a less that along c is made of −0.070 from spin–orbit coupling in second variation with smearing, −0.241 from removing the smearing and +0.008 from the dipolar fields between the atoms (without a sample's shape). Half the change in each element's spin–orbit energy is Cr +0.007, Pd −0.031, Sb −0.008. That splits what two elements cause together equally between them, and would add up to the first part if second order were exact. Here the shares add up to −0.032, which is far from it, so they are at best a rough guide to which element causes the anisotropy.", "Orbital moments are means over a site's atoms, projected on orthogonalised (Löwdin) atomic orbitals, in second variation, and positive where parallel to the atom's spin.", "The dipolar part is summed over the spin density of the run without spin–orbit coupling. It leaves out each atom's field on itself, taking an atom to be all the points that lie nearest to it.", "In its projected form, r²SCAN sees the spin density only along the direction that is being tested, so a tilt of the spins away from that direction has no exchange field.", "By the DFT code's own check, second variation's spin–orbit part may be off even in sign, through terms of higher order in the coupling or too coarse a k-mesh.", "The finest k-mesh has 3,969 points. The directions' energies are summed on it by tetrahedra, which have no smearing but converge more slowly with the k-mesh. The density, the spin and orbital moments and the elements' shares have a Gaussian smearing of 0.1 eV. The PAW data and the cutoff, of 528 eV, are the defaults of the DFT code."]}, "run_times": {"this_property": ["r²SCAN single point (24 atoms, 147 k-points, spin-polarised): 43 s on 8 vCPUs (Intel Xeon).", "NumPy and SciPy, dipolar sum over the spin density: 16 s on 8 vCPUs (Intel Xeon).", "r²SCAN single point with force-theorem magnetic anisotropy, continued from the converged state, 2 runs (24 atoms, 147 k-points, spin-polarised): 9.7 min (1,176-point k-mesh for the non-self-consistent bands) and 19 min (3,969-point k-mesh for the non-self-consistent bands) on 8 vCPUs (Intel Xeon).", "Together these used 4.0 vCPU-hours."]}}